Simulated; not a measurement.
{"formula": "Ag3Ga3SiSe8", "space_group": "P-4", "property": "electronic permittivity and Born charges", "method": {"name": "HSE06 perturbation theory, with the ions held, on the structure from r²SCAN+rVV10", "program": "dft", "known_error": "In our tests of HSE06 on 19 crystals without moments, the electronic permittivity was typically 2% from the measured one, and at worst 35% too low."}, "notes": ["The indices and the reflectance, at normal incidence, hold well below the gap and above the vibrations, and the polarisability is by Clausius and Mossotti's relation. A single permittivity is a mean over directions, and the single index and the reflectance follow from the mean electronic permittivity. The principal indices are listed lowest first, and the birefringence is their spread.", "Tensors have x along a and y in the plane of a and b, and a Born tensor is that of the atom at its site's listed position, with a row for each direction of the field. An element's sites are numbered in the structure's order.", "The structure's stability wasn't tested in HSE06.", "The remaining notes are on the crystal's structure and ground state.", "r²SCAN+rVV10 puts Cu's and Ag's filled d levels too high, so such a compound's gap is typically 0.6 to 1.1 eV too narrow, and can close."], "caution": "Some of these results are doubtful; see the notes after them.", "structure": {"cell": {"a": 5.967, "c": 10.415}, "sites": [["Ag", "1a", 0, 0, 0], ["Ag", "2g", 0, 0.5, 0.2648], ["Ga", "1c", 0.5, 0.5, 0], ["Ga", "2g", 0, 0.5, 0.7375], ["Si", "1b", 0, 0, 0.5], ["Se", "4h", 0.2226, 0.2548, 0.6032], ["Se", "4h", 0.2504, 0.7192, 0.8683]], "relaxed_in": "r²SCAN+rVV10", "starting_structure": "a guess, made by putting other elements into another crystal's structure, and relaxing or resizing it with learned potentials"}, "values": {"electronic_permittivity": 6.57, "refractive_index": 2.56, "principal_refractive_indices": [2.539, 2.576, 2.576], "birefringence": 0.037, "reflectance_below_the_gap": 0.192, "electronic_polarisability_Å3_per_formula_unit": 57.5, "electronic_permittivity_tensor": [[6.63, 0, 0], [0, 6.63, 0], [0, 0, 6.45]], "born_charges_e": [{"site": "Ag1", "mean": 1.13, "tensor": [[1.23, -0.06, 0], [0.06, 1.23, 0], [0, 0, 0.92]]}, {"site": "Ag2", "mean": 1.13, "tensor": [[1.14, -0.04, 0], [-0.02, 1.32, 0], [0, 0, 0.94]]}, {"site": "Ga1", "mean": 2.7, "tensor": [[2.69, -0.26, 0], [0.26, 2.69, 0], [0, 0, 2.73]]}, {"site": "Ga2", "mean": 2.73, "tensor": [[2.44, 0.74, 0], [-0.33, 2.95, 0], [0, 0, 2.82]]}, {"site": "Si", "mean": 2.68, "tensor": [[2.64, -0.68, 0], [0.68, 2.64, 0], [0, 0, 2.77]]}, {"site": "Se1", "mean": -1.68, "tensor": [[-1.39, 0.07, -0.11], [0.04, -1.98, -0.73], [-0.38, -0.75, -1.69]]}, {"site": "Se2", "mean": -1.88, "tensor": [[-2.11, -0.04, -0.65], [0.03, -1.73, 0.02], [-0.57, -0.01, -1.79]]}]}, "ground_state": {"method": "r²SCAN+rVV10", "program": "dft", "energy_above_hull_meV_per_atom": 3, "magnetic_order": "none"}, "notes_on_the_results": {"notes": ["Those differ slightly, which adds to the error of any difference between the runs, and can by itself fail a check.", "The field's k-mesh was a little too coarse. So HSE06's response is corrected by two thirds of the change that r²SCAN shows from that mesh to a converged one, since HSE06's electronic permittivity changed by about that share in our tests. Uncorrected, the mean electronic permittivity is 6.45.", "Where the gap without exact exchange is narrow or closed, as it is here, HSE06's electronic permittivity can be far off."]}, "run_times": {"this_property": ["HSE06 single point (15 atoms, 18 k-points): 40 s on 16 vCPUs (Intel Xeon).", "HSE06 DFPT permittivity and Born charges with their ground state (15 atoms, 18 k-points): 10 min on 32 vCPUs (Intel Xeon).", "r²SCAN DFPT permittivity and Born charges with their ground state (15 atoms, 18 k-points): 2.8 min on 16 vCPUs (Intel Xeon).", "r²SCAN DFPT permittivity and Born charges with their ground state (15 atoms, 75 k-points, further k-points of its own for the field's response): 93 s on 16 vCPUs (Intel Xeon).", "Together these used 6.9 vCPU-hours."]}}